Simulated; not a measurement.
{"formula": "ZrVO4", "space_group": "C2/m", "property": "refractive index and optical absorption", "method": {"name": "r²SCAN+U by independent particles, moved to HSE06's gap, without excitons, local fields, phonons or spin–orbit coupling", "program": "dft", "known_error": "We have no test on magnets, and in our tests on 54 other crystals with direct gaps over 1.2 eV, it missed the refractive index measured below the gap by 3% on average."}, "notes": ["The onsets share the error of HSE06's gap. In our tests on seven magnetic oxides of Ti or V, HSE06's gap was 0.9 to 2.2 eV wider than the measured one.", "The remaining notes are on the crystal's structure and ground state.", "r²SCAN+U can choose the wrong magnetic order, or give one to a crystal that really has none.", "A U can give moments to a compound with one d electron that really has none, as it does the metal SrVO₃, and VO₂, whose ions really pair."], "caution": "Some of these results are doubtful; see the notes after them.", "structure": {"cell": {"a": 12.787, "b": 3.865, "c": 6.688, "beta": 107.46}, "sites": [["Zr", "4i", 0.1047, 0, 0.2123], ["V", "4i", 0.1951, 0, 0.7961], ["O", "4i", 0.0608, 0, 0.8799], ["O", "4i", 0.1284, 0, 0.5388], ["O", "4i", 0.2654, 0, 0.1387], ["O", "4i", 0.3448, 0, 0.7664]], "relaxed_in": "r²SCAN+U (U = 1 eV on V)", "starting_structure": "a calculated one from the Alexandria database"}, "values": {"refractive_index_at_long_wavelengths": 2.07, "electronic_permittivity": 4.27, "refractive_index_at_589_nm": 2.13, "refractive_index_at_589_nm_by_polarisation": {"at 9° from a": 2.04, "along b": 2.11, "nearly perpendicular to the ab plane": 2.23}, "birefringence_at_long_wavelengths": 0.165, "birefringence_at_589_nm": 0.185, "abbe_number": 21, "onset_of_direct_absorption_at_1_per_μm_eV": 3.13, "onset_above_band_gap_eV": 0.03, "onset_of_direct_absorption_at_10_per_μm_eV": 5.15, "direct_absorption_at_589_nm_per_μm": 0, "efficiency_of_an_ideal_solar_cell_0.5_μm_thick_by_direct_absorption_percent": 3.1}, "ground_state": {"method": "r²SCAN+U", "program": "dft", "energy_above_hull_meV_per_atom": 53, "magnetic_order": "antiferromagnetic", "kind_of_order_is_decided_in_this_method": false}, "notes_on_the_results": {"notes": ["Every transition is moved up by 1.59 eV, which makes the least direct gap 3.13 eV, as in HSE06. The band gap in HSE06 is 3.11 eV, and without phonons nothing is absorbed between the two.", "The transition across r²SCAN+U's least direct gap is weak: its Kane energy 2|p|²/m is 0.01 eV, as a mean over polarisations. Several states lie at each end, and the Kane energy is summed over those at one end. No transition at that point up to 3.0 eV higher has a mean Kane energy of 1 eV.", "Some polarisation reaches 1 per μm at 3.13 eV, and at 3.45 eV all of them do, a spread of 0.32 eV. The first polarisation lies at 5° from c and the last at 32° from a, 80° apart.", "Up to 10 eV, the mean ε₂, smoothed, has peaks of 0.71 at 3.3 eV, 4.4 at 6.3 eV and 5.8 at 7.8 eV.", "Sunlight (AM1.5G) offers 1.3 mA/cm² above the band gap of 3.11 eV, of which a film 500 nm thick on a mirror, with no reflection at its front, absorbs 1.2. With only the radiative loss of a perfect absorber with that gap, a film's efficiency would be 3.1%. That is as uncertain as the absorption near the edge.", "The shift exceeds the gap that it corrects, so the strength of the absorption near the edge is uncertain. Where that absorption is strong, the index is uncertain too, even at long wavelengths. In a magnet one shift for all transitions is crude, and those within an ion's own shell, which colour many such crystals, are missing.", "The remaining notes are on the crystal's structure and ground state.", "Another structure of this formula, one from Alexandria in space group P2/c, lies 51 meV per atom below the crystal.", "The magnetic order is undecided, since the lowest states are too close to rank with confidence.", "The gap depends on the order: in r²SCAN+U and on the same k-points, another state, with a net moment of 1.0 μB per formula unit, has a gap that is 0.08 eV narrower."]}, "run_times": {"this_property": ["HSE06 single point with band energies (24 atoms, 30 k-points, bands at 8 k-points, spin-polarised): 68 s on 16 vCPUs (AMD EPYC).", "r²SCAN+U single point with independent-particle optics, 2 runs (24 atoms, 120 k-points, spin-polarised): 29 s (1 k-point for the optics, 74 empty bands) and 15 min (110 empty bands) on 16 vCPUs (AMD EPYC).", "Together these used 4.6 vCPU-hours."]}}